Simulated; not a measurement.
{"title": "HF splitting its H–F bond, from starts over W and NH, on bare tetragonal W₂N(001), of the β-Mo₂N type (after 1 HF)", "sort": "an anion's further protonation", "process": "chemical etching, by neutral molecules or atoms in a vacuum, with no ions, light or solvent", "equation": "*NH + HF(g) → F (on 1 W) + *NH–H", "notation": "A star marks an atom that is bound to the rest of the solid, a dot a dangling bond, and (g) one molecule or atom in the gas. A cation is written with every halogen that touches it, shared ones included, and without its other anions, so that isn't its valence.", "surface": "bare tetragonal W₂N(001), of the β-Mo₂N type. The surface had already been through *W + *N + HF(g) → *W–F + *N–H. Each earlier step gave the lowest such product that a search found, whatever its barrier.", "molecules": ["HF, hydrogen fluoride"], "series": [{"series": "A molecule parts over two of the surface's atoms (the etchant: HF; the proton's relay: none; the earlier steps: 1 × HF on one anion; the atoms to which its halves are drawn: a cation and NH)", "what_changes": "the surface and its site", "here": "bare tetragonal W₂N(001), of the β-Mo₂N type; W and NH"}, {"series": "A molecule parts over two of the surface's atoms (the etchant: HX; the proton's relay: none; the surface: bare tetragonal W₂N(001), of the β-Mo₂N type; the earlier steps: 1 × HX on one N; the atoms to which its halves are drawn: W and NH)", "what_changes": "the halogen X", "here": "F"}], "method": {"slab": "The slab was cut from the bulk crystal, with 4 atomic layers. The lowest 2 are held at the bulk's places. The best arrangements from annealing with the learned potential PET-MAD-S were at most 0.01 eV lower in DFT. For this record DFT relaxed all but the 48 held atoms of the slab's 98 (W₆₄N₃₂HF), in a periodic cell of 12.10 by 12.10 Å at 90° (1.46 nm²) that is 22.5 Å high.", "dft": "Plane-wave PAW DFT, with a cutoff of 570 eV (around which the plane waves fade out), a 3×3 mesh of k-points centred on Γ, Gaussian smearing of 0.2 eV and a dipole correction. Each gas is one molecule in a box, at the same cutoff. Structures were converged on r²SCAN+rVV10's own forces, to 0.03 eV/Å unless a doubt says otherwise, by our optimiser, in which a learned potential only chooses the next point. Each energy is then a single point with a search for lower electronic states, magnetic ones included. The values in rev-vdW-DF2 and RPBE are such single points on r²SCAN+rVV10's structures, and not those methods' own minima or saddles. RPBE has no dispersion term, so can put a state that dispersion binds, as it does a large adsorbed molecule, far too high.", "search": "Paths were searched with the potential PET-MAD (PET-MAD-S 1.6, learned from r²SCAN without spin), with D3(BJ) added. From 6 choices of reacting atoms it relaxed 142 poses with the bonds half made, tried to climb from 22 of them to saddles, and drove the bonds from 10 other starts, and found 7 paths, repeats included. The choices were of these sorts: over two bonded atoms; over two atoms that aren't bonded. 5 of the lowest paths were then tried in DFT. The record gives one that runs downhill from the gas if there is one, and otherwise the lowest, preferring those without side reactions. Each saddle has a negative curvature in DFT, and was followed down on both sides. A lower path, or another reaction altogether, may exist. Any barrier between the gas and the path's start wasn't searched for in DFT. Beside those counts, a second search from 40 new starts, with another learned potential, offered DFT two further paths. The path that is given came from it.", "zero_point_terms": "They are harmonic, from the vibrations of 12 atoms at and around the reacting bonds, with all the others held.", "warnings": "The optimiser's points go through the program's interface for dynamics, which can warn of a trajectory's energy whenever the search jumps to an unrelated structure. A real change of electronic state at a given structure shows against its single point, and is then listed as a doubt."}, "known_errors": ["This sort of step hasn't been checked against measurements. Where 17 saddles from the same search were set against experiments, mostly for small molecules on silicon and metals, r²SCAN+rVV10's energy from the gas was off by 0.38 eV on average (70% of their mean size), and too low in 16. In a related check of 14 measured bonds of H, O, Cl and I atoms to metals, r²SCAN+rVV10 overbound by a mean 12% (28% in the four with a halogen), where RPBE erred by 5%.", "In a random 44 steps with a whole barrier, a harder search from another seed moved that by a mean 0.04 eV (3%), and lowered no highest saddle by over 0.05 eV, but in two it found only a barrier 0.3 or 0.5 eV (5 or 48%) higher. Of eight with a partial or stray path, it lowered one by 1.05 eV (75% of those barriers' mean). Of 11 with no barrier, it gave a saddle in one. ", "Energies are electronic ones, extrapolated to no smearing, with no zero-point, thermal or entropy terms and no spin–orbit coupling. They hold for this slab and coverage, and the slab's size wasn't varied for this case.", "A surface that earlier steps prepared may not be in its lowest form. "], "doubts": ["This ordered crystal is a model of the cubic phase, whose N atoms are disordered.", "Some of these results are doubtful; see the notes after them."], "reacting_bonds": {"mechanism_searched": "The molecule's F is drawn towards W, but may end elsewhere. Its H goes to NH.", "site_and_mechanism": "over two atoms that aren't bonded", "bonds_to_form": ["N81–H100"], "bonds_to_break": ["F99–H100"], "pairs_that_the_search_drew_together": ["W70–F99"]}, "outcome": "One saddle was found on the path.", "values": [{"quantity": "barrier, for a later part of the step", "definition": "The energy of the saddle less that of the path's start.", "eV": {"r²SCAN+rVV10": 0.31, "rev-vdW-DF2": 0.32, "RPBE": 0.29}, "agreement": "The slab's 2 methods with dispersion span 0.01 eV, or 3% of r²SCAN+rVV10's value.", "zero_point_term_to_add_eV": {"r²SCAN+rVV10": 0.02}}, {"quantity": "saddle's energy from the gas, for a later part of the step", "definition": "The energy of the saddle less that of the reactants apart. It's negative where the saddle lies below the gas's level.", "eV": {"r²SCAN+rVV10": -0.73, "rev-vdW-DF2": -0.35, "RPBE": -0.04}, "agreement": "The slab's 2 methods with dispersion agree on the sign, and span 0.38 eV, or 52% of r²SCAN+rVV10's value. RPBE, without dispersion, has the same sign as r²SCAN+rVV10.", "zero_point_term_to_add_eV": {"r²SCAN+rVV10": 0.03}}, {"quantity": "reverse barrier, for a part of the step", "definition": "The energy of the saddle less that of the path's end.", "eV": {"r²SCAN+rVV10": 1.64, "rev-vdW-DF2": 1.56, "RPBE": 1.61}, "agreement": "The slab's 2 methods with dispersion span 0.08 eV, or 5% of r²SCAN+rVV10's value.", "zero_point_term_to_add_eV": {"r²SCAN+rVV10": -0.11}}, {"quantity": "adsorption energy", "definition": "The energy of the path's start less that of the reactants apart. It's negative where the gas binds, before it reacts. Only places near the reacting sites were searched.", "eV": {"rev-vdW-DF2": -0.67, "RPBE": -0.33}, "zero_point_term_to_add_eV": {"r²SCAN+rVV10": 0.0}}, {"quantity": "reaction energy", "definition": "The energy of the path's end less that of the reactants apart. It's negative where the step releases energy. The product is the minimum in which this path ends, and may not be the lowest.", "eV": {"r²SCAN+rVV10": -2.37, "rev-vdW-DF2": -1.91, "RPBE": -1.65}, "agreement": "The slab's 2 methods with dispersion agree on the sign, and span 0.46 eV, or 19% of r²SCAN+rVV10's value. RPBE, without dispersion, has the same sign as r²SCAN+rVV10.", "zero_point_term_to_add_eV": {"r²SCAN+rVV10": 0.14}}], "notes": ["In rev-vdW-DF2 the atoms' moments differ much from r²SCAN+rVV10's in the surface before the step, the path's start, the saddle and the path's end.", "In RPBE the atoms' moments differ much from r²SCAN+rVV10's in the surface before the step, the path's start, the saddle and the path's end."], "states": {"about": "All of these are r²SCAN+rVV10's, unless a key names another method. An atom's number is its place in the cell, and a bonded neighbour is any atom within about 1.3 times the sum of the covalent radii, which at a saddle can be a mere contact. Energies count from the surface before the step, with any arriving gas far away. An imaginary wavenumber is from DFT's curvature along a direction that the optimiser's model gave, so its size is a lower limit. Stiff vibrations are the harmonic ones above 1300 cm⁻¹, of the atoms around the reacting bonds alone. Atoms' moments are Hirshfeld's. Where a molecule has no bound empty level, its LUMO is a state of its box. A d band's centre is taken from 10 eV below the Fermi level to 5 eV above. The dipole is the whole cell's, and is positive where its positive end is on top.", "in_order": [{"state": "the surface before the step", "is": "a minimum", "stiff_vibrations_per_cm": [3319], "bonded_neighbours_Å": {"W70": "N57 2.15, N62 2.16, N33 2.23, W77 2.67, W78 2.70", "N81": "H98 1.03, W94 2.12, W93 2.19, W80 2.32, W77 2.33"}, "bader_charges_e": {"W70": 0.78, "N81": -1.42}, "moments_muB": {"cell": 0.05, "W70": -0.01, "N81": 0.0}, "work_function_eV": 3.97, "d_band_centres_from_the_fermi_level_eV": {"W70": -0.79}, "cell's_moment_by_method_muB": {"r²SCAN+rVV10": 0.0, "rev-vdW-DF2": 0.0, "RPBE": 0.0}, "dipole_e_Å": 0.37}, {"state": "the arriving gas", "is": "a molecule of HF", "lengths_Å": {"F99–H100": 0.92}, "stiff_vibrations_per_cm": [4095], "bonded_neighbours_Å": {"F99": "H100 0.92", "H100": "F99 0.92"}, "bader_charges_e": {"F99": -0.72, "H100": 0.72}, "homo_lumo_gap_eV": {"r²SCAN+rVV10": 9.73}}, {"state": "the path's start", "is": "a minimum", "lengths_Å": {"N81–H100": 3.06, "F99–H100": 1.11, "W70–F99": 4.28}, "stiff_vibrations_per_cm": [1309, 1404, 3473], "bonded_neighbours_Å": {"W70": "N57 2.14, N62 2.16, N33 2.26, W78 2.63, W77 2.65", "N81": "H98 1.02, W94 1.96, W80 2.02", "F99": "H100 1.11, W77 2.12", "H100": "F99 1.11, F97 1.18"}, "bader_charges_e": {"W70": 0.75, "N81": -1.33, "F99": -0.76, "H100": 0.74, "sum over the atoms from the gas": -0.03}, "moments_muB": {"cell": -0.37, "W70": -0.01, "N81": 0.0, "F99": 0.0, "H100": 0.0}, "work_function_eV": 3.87, "dipole_e_Å": 0.43, "other_bonds_since_the_reactants": "W77–F99 and F97–H100 formed, and W77–N81 and N81–W93 parted"}, {"state": "the saddle", "is": "a saddle", "energy_eV": -0.73, "lengths_Å": {"N81–H100": 2.15, "F99–H100": 0.96, "W70–F99": 4.24}, "angles_deg": {"F99–H100–N81": 133}, "imaginary_wavenumber_per_cm": 522, "stiff_vibrations_per_cm": [3311, 3434], "bonded_neighbours_Å": {"W70": "N57 2.14, N62 2.16, N33 2.25, W78 2.63, W77 2.64", "N81": "H98 1.02, W94 2.00, W80 2.05", "F99": "H100 0.96, W77 2.24", "H100": "F99 0.96"}, "bader_charges_e": {"W70": 0.77, "N81": -1.36, "F99": -0.78, "H100": 0.76, "sum over the atoms from the gas": -0.02}, "moments_muB": {"cell": -0.3, "W70": -0.01, "N81": 0.0, "F99": 0.0, "H100": 0.0}, "work_function_eV": 3.88, "dipole_e_Å": 0.43, "other_bonds_since_the_reactants": "W77–F99 formed, and W77–N81 and N81–W93 parted"}, {"state": "the path's end", "is": "a minimum", "energy_eV": -2.37, "lengths_Å": {"N81–H100": 1.02, "F99–H100": 2.21, "W70–F99": 4.09}, "stiff_vibrations_per_cm": [1543, 3413, 3515], "bonded_neighbours_Å": {"W70": "N57 2.12, N62 2.17, N33 2.24, W77 2.65, W78 2.65", "N81": "H98 1.02, H100 1.02, W80 2.16, W94 2.17", "F99": "W77 1.92", "H100": "N81 1.02"}, "bader_charges_e": {"W70": 0.74, "N81": -1.32, "F99": -0.7, "H100": 0.44, "sum over the atoms from the gas": -0.26}, "moments_muB": {"cell": -0.03, "W70": -0.02, "N81": 0.0, "F99": 0.0, "H100": 0.0}, "work_function_eV": 4.02, "dipole_e_Å": 0.32, "other_bonds_since_the_reactants": "W77–F99 formed, and W77–N81 and N81–W93 parted"}]}, "structures": {"about": "Positions in Å of the reacting groups and the atoms that hold them, with the vacuum along +z. The minima and saddles are r²SCAN+rVV10's. The slab is periodic in its plane, so two bonded atoms may be printed a cell apart.", "the path's start": "N33 0.00 3.03 8.10; N57 1.52 1.52 10.11; N62 -1.51 4.53 10.07; W70 0.06 3.07 10.36; W77 -1.54 1.53 11.82; W78 1.48 4.56 12.00; W80 1.48 -1.36 11.96; N81 1.53 0.02 13.43; W94 1.74 1.50 12.16; F97 -1.55 -1.10 14.06; H98 1.94 -0.07 14.36; F99 -1.43 1.17 13.90; H100 -1.46 0.07 14.06", "the saddle": "N33 0.00 3.03 8.10; N57 1.52 1.52 10.10; N62 -1.51 4.53 10.07; W70 0.06 3.07 10.35; W77 -1.53 1.54 11.80; W78 1.49 4.56 11.99; W80 1.52 -1.36 11.95; N81 1.45 0.04 13.44; W94 1.73 1.52 12.14; F97 -1.34 -1.31 13.98; H98 2.02 -0.06 14.28; F99 -1.13 1.24 13.99; H100 -0.58 0.46 14.03", "the path's end": "N33 0.00 3.03 8.10; N57 1.50 1.52 10.08; N62 -1.50 4.54 10.06; W70 0.04 3.04 10.35; W77 -1.49 1.54 11.89; W78 1.50 4.55 11.98; W80 1.53 -1.36 11.88; N81 1.38 0.00 13.56; W94 1.67 1.58 12.10; F97 -1.34 -1.48 13.99; H98 2.11 -0.08 14.26; F99 -1.31 1.29 13.78; H100 0.48 0.01 14.02"}, "notes_on_the_results": {"doubts": ["By the path's start N81 has already moved by over 1 Å, with W77–N81 and N81–W93 parted. No saddle was located for that, and one may lie higher."]}, "run_times": ["search for the lowest product with the learned potential PET-MAD and D3(BJ) (98 atoms): 349 s on 16 vCPUs (AMD EPYC).", "r²SCAN+rVV10 relaxation, with the learned potential PET-MAD choosing the steps (96 atoms): 445 s on 16 vCPUs (Intel Xeon).", "r²SCAN+rVV10 single point, with a search for lower electronic states (96 atoms): 4,764 s on 16 vCPUs (Intel Xeon 6975P-C).", "r²SCAN+rVV10 relaxation of a molecule in the DFT code, with the learned potential PET-MAD choosing the steps (2 atoms): 11 s on 8 vCPUs (AMD EPYC).", "r²SCAN+rVV10 single point of a molecule in the DFT code, with a search for lower electronic states (2 atoms): 17 s on 8 vCPUs (AMD EPYC).", "r²SCAN+rVV10 relaxation, with the learned potential PET-MAD choosing the steps, 7 runs (98 to 100 atoms): 1,445 to 8,370 s each on 32 vCPUs (AMD EPYC, AMD EPYC 9755, Intel Xeon).", "r²SCAN+rVV10 single point, with a search for lower electronic states, 10 runs (98 to 100 atoms): 1,283 to 3,387 s each on 32 vCPUs (AMD EPYC, AMD EPYC 9755, Intel Xeon).", "relaxations with the learned potential PET-MAD and D3(BJ) (98 atoms): 213 s on 8 vCPUs (AMD EPYC).", "search for the step's paths with the learned potential PET-MAD and D3(BJ) (100 atoms): 3,280 s on 16 vCPUs (AMD EPYC).", "starts for a second search with the learned potential PET-MAD and D3(BJ) (100 atoms): 271 s on 8 vCPUs (AMD EPYC).", "searches for saddles and their ends with a learned potential, and not DFT (100 atoms): 26 s on one shared H100.", "single points on a second search's paths with the learned potential PET-MAD and D3(BJ) (100 atoms): 118 s on 4 vCPUs (AMD EPYC).", "r²SCAN+rVV10 search for saddles and their ends in the DFT code, with the learned potential PET-MAD choosing the steps (100 atoms): 24,520 s on 32 vCPUs (AMD EPYC).", "rev-vdW-DF2 single point of a molecule in the DFT code, with a search for lower electronic states (2 atoms): 9 s on 8 vCPUs (AMD EPYC).", "RPBE single point of a molecule in the DFT code, with a search for lower electronic states (2 atoms): 6 s on 8 vCPUs (AMD EPYC).", "rev-vdW-DF2 single point, with a search for lower electronic states (98 atoms): 720 s on 32 vCPUs (Intel Xeon).", "RPBE single point, with a search for lower electronic states (98 atoms): 344 s on 32 vCPUs (Intel Xeon).", "rev-vdW-DF2 single points on 3 structures in the DFT code, with a search for lower electronic states (100 atoms): 2,344 s on 32 vCPUs (Intel Xeon).", "RPBE single points on 3 structures in the DFT code, with a search for lower electronic states (100 atoms): 1,639 s on 32 vCPUs (AMD EPYC).", "r²SCAN+rVV10 force constants by finite differences in the DFT code, 4 runs (98 to 100 atoms): 4,447 to 6,954 s each on 32 vCPUs (AMD EPYC, Intel Xeon).", "r²SCAN+rVV10 force constants by finite differences in the DFT code (2 atoms): 25 s on 8 vCPUs (AMD EPYC)."]}